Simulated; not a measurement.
{"formula": "Mn3Ge", "space_group": "Pm-3n", "property": "orbital make-up of the electronic states", "method": {"name": "r²SCAN, with Löwdin's projections of the states", "program": "our DFT code", "known_error": "In our tests on 61 crystals, our DFT code and VASP agreed within 0.05 eV on a centre and 1 point on a share nine times in ten, but another choice of orbitals often changes a share by 10 to 60% of itself, and typically moves a centre by 0.1 eV, or by 0.3 for an early metal's d and 0.7 for a metal's p."}, "notes": ["Our DFT code projects the states on free atoms' orbitals, made orthogonal by Löwdin's method, and our own script averages over energy, so counts and shares are approximate.", "A shell's centre is the mean energy of the middle 80% of its filled states, over all its element's atoms, and its marks are the means around their 10% and 90% points. Its count includes its share of the bonds, so a formally empty shell has one too.", "Energies are from the Fermi level, and states are counted down to −12 eV, or −17 for Ge 4s and Ge 4p. A shell may have gaps between its marks, so its centre is a mean and needn't be a level. Weight in a distant band can pull a mark far out, and the centre too.", "Densities of states are of both spins, and are converged to about 5%, except beside narrow peaks and in dips. Those at the Fermi level are averaged over about 0.1 eV, so beside a steep edge they take in its tail.", "The rest of the states lies in shells that aren't named, such as most elements' outer s, or in no orbital, as between the atoms. Most metals' empty p shells aren't projected on, so their neighbours' counts and shares take in part of that weight.", "The remaining notes are on the crystal's structure and ground state.", "A non-collinear magnetic order, of which none was calculated, may be lower.", "r²SCAN can give a metal moments that are too large, or that the real one lacks, and can choose the wrong order.", "r²SCAN's large moments on Mn made several metals' volumes over 5% too large in our tests."], "caution": "The crystal's structure or ground state is in some doubt; see the notes after the results.", "values": {"filled_shells": {"Mn 3d": {"electrons_per_atom": 5.7, "centre_eV": -2.85, "lower_mark_eV": -4.5, "upper_mark_eV": -0.8}, "Ge 4s": {"electrons_per_atom": 1.5, "centre_eV": -9.67, "lower_mark_eV": -10.8, "upper_mark_eV": -4.3}, "Ge 4p": {"electrons_per_atom": 3.6, "centre_eV": -3.95, "lower_mark_eV": -6.2, "upper_mark_eV": -1.1}}, "states_at_the_fermi_level_per_eV_per_atom": 0.57, "mean_states_per_eV_per_atom_in_ranges_from_the_fermi_level": {"−1.5 to 0 eV": 0.72, "−0.3 to 0 eV": 0.64, "0 to 0.3 eV": 0.59, "0 to 1.5 eV": 0.7}, "shares_at_the_fermi_level_percent": {"Mn 3d": 77, "Ge 4p": 7, "Ge 4s": 1, "the rest": 15}, "states_at_the_fermi_level_per_eV_per_atom_of_its_element": {"Mn 3d": 0.59, "Ge 4s": 0.02, "Ge 4p": 0.16}}, "structure": {"cell": {"a": 4.821}, "sites": [["Mn", "6c", 0.25, 0, 0.5], ["Ge", "2a", 0, 0, 0]], "relaxed_in": "r²SCAN", "starting_structure": "a calculated one from the Alexandria database"}, "ground_state": {"method": "r²SCAN", "program": "our DFT code", "energy_above_hull_meV_per_atom": 74, "magnetic_order": "antiferromagnetic", "kind_of_order_is_decided_in_this_method": false}, "notes_on_the_results": {"notes": ["Within 1.5 eV of the Fermi level the density of states, per eV and atom and averaged over about 0.1 eV, is highest (1.07) at −0.75 eV. Within 1.5 eV of the Fermi level it is lowest (0.54) at +0.60 eV.", "The remaining notes are on the crystal's structure and ground state.", "Another structure of this formula, one from our own calculations in space group I4/mmm, lies 68 meV per atom below the crystal.", "Another structure of this formula, one from the Materials Project in space group Pm-3m, lies 53 meV per atom below the crystal.", "The magnetic order is undecided, since the lowest states are too close to rank with confidence.", "In its magnetic order, a distortion strains the crystal by up to 1.8% and shifts atoms by up to 0.05 Å, which is averaged out in the structure that is given."]}, "run_times": {"this_property": ["Our DFT code, r²SCAN single point with density of states (16 atoms, 7×7×7 k-mesh, 12×12×12 k-mesh for the density of states, spin-polarised): 73 s on 16 vCPUs (AMD EPYC)."]}}